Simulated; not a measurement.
{"formula": "Sr2NiTeO6", "space_group": "I4/m", "property": "magnetic ground state among collinear orders", "method": {"name": "r²SCAN+U (U = 2.4 eV on Ni)", "program": "dft", "known_error": "On oxides and halides with a U in our tests, it told rightly whether a magnet has a net moment or is an antiferromagnet in 158 of 184, missed measured ordered moments by 0.3 μB on average, and gave an order to 10 of 11 that really have none. Its competing phases and elements may have used one too. Put on one zero, their energies agreed within 0.13 meV per atom in nine of ten, but about one magnetic run in fifty ended in another state."}, "notes": ["The moments are spins alone, and a site's is that within a sphere whose radius is about 0.4 of its atom's shortest bond.", "The values with spin–orbit coupling rest on a further run, with no atom moved and the spins started along c. All the others leave it out.", "In our tests on oxides of divalent Mn or Ni, the gap in r²SCAN with a U was mostly too narrow, by up to 1.8 eV."], "caution": "Some of these results are doubtful; see the notes after them.", "structure": {"cell": {"a": 5.559, "c": 8.035}, "sites": [["Sr", "4d", 0, 0.5, 0.25], ["Ni", "2a", 0, 0, 0], ["Te", "2b", 0, 0, 0.5], ["O", "4e", 0, 0, 0.2603], ["O", "8h", 0.2179, 0.3005, 0]], "relaxed_in": "r²SCAN+U (U = 2.4 eV on Ni)", "starting_structure": "a calculated one from the Materials Project"}, "values": {"magnetic_order": "antiferromagnetic", "kind_of_order_is_decided_in_this_method": true, "net_moment_μB_per_formula_unit": 0.0, "site_moments_μB": {"Ni": [1.71, -1.71]}, "with_spin_orbit": {"sizes_of_spin_moments_μB": {"Ni": 1.71}}, "without_it_on_the_same_k_points": {"sizes_of_spin_moments_μB": {"Ni": 1.71}}, "list_of_orders": [{"order": "the ground state's order (spins opposed in none of the Ni–Ni pairs at 5.56 Å and all at 5.62 Å)", "energy_meV_per_magnetic_atom": -21}, {"order": "spins opposed in all of the Ni–Ni pairs at 5.56 Å and half at 5.62 Å", "energy_meV_per_magnetic_atom": -17.6}, {"order": "spins opposed in half of the Ni–Ni pairs at 5.56 Å and half at 5.62 Å", "energy_meV_per_magnetic_atom": -13.0}, {"order": "parallel spins", "energy_meV_per_magnetic_atom": 0}]}, "ground_state": {"method": "r²SCAN+U", "program": "dft", "energy_above_hull_meV_per_atom": 0}, "notes_on_the_results": {"notes": ["By their coarse meshes of k-points, the list's energies can be several meV off.", "Spins are parallel out to 5.56 Å, and opposed in all of the Ni–Ni pairs at 5.62 Å and in none at 7.86 Å. The spins form alternating (001) layers, 4.0 Å apart.", "This is the lowest state found from five collinear starts. The list's distances and energies, per Ni, are from rougher runs with fewer k-points, on the structure relaxed from parallel spins. With the full k-points, and relaxed only where that promised a gain, this state lies 21 meV per Ni below parallel spins. Relaxing this order promised next to no gain, so its structure is the one to which the parallel start relaxed. The list leaves out the state without moments, which lies at +2226."]}}